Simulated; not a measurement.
{"series": "NH₃ splitting across Ge–Se in amorphous films", "what_changes": "the film", "about": "These values are gathered from the members' own records, and the series may have further members that aren't given here. A pair of members is compared in the methods that have both. The methods disagree on it if two put it in opposite orders, each by more than any stated margin, and it's otherwise too close to tell if one is within that margin. Signs are counted likewise. A percentage is null where the mean size is within the margin. Agreement between methods doesn't show that they're right.", "quantities": [{"quantity": "the lowest top over the free gas, in eV", "methods_and_checks": ["Plane-wave PAW DFT in VASP 6.6.1, at Γ, in periodic amorphous cells with no surface, which a learned potential quenched or annealed and DFT relaxed. The learned potential PET-MAD searched the bonds, and r²SCAN+rVV10 repeated a few. The other methods are single points at its structures. A molecule H–Y splits across a bond M–X, to give M–Y and X–H. It reacts, with no second one to help it, and energies have no zero-point term. A top is a path's highest saddle, and its barrier counts from the lowest minimum found before it, inside the film. A lowest value is among the few bonds that DFT repeated, and a typical one is a mean over about three near the potential's median. Energies over the free gas include the strain of making room in a cell of fixed volume, which a surface would spare, and which can outweigh the bonds' own energies in a dense film or for a large molecule. At a metal, Y usually ends among several cations, of which M is only one and needn't be the nearest, so a film's different bonds can give much the same products. In a silicate X may have no second Si, so that the reaction there cuts no bridge between two Si. These reactions missed our thin check against measurements: the lowest energies of reaction were about 1.1 eV (530%) too low, the measured ones lay between our lowest and typical ones, and one of three orders was wrong. In small molecules all four functionals put such tops about 0.2 eV (15%) under CCSD(T)'s, so their agreement doesn't bound the error. A typical value is also unsure by about 0.2 eV (11 to 27%), from the choice of bonds. In films with a metal, a harder search moved values by up to 0.4 eV (about half their size), and a large molecule's typical ones by far more."], "members": [{"member": "amorphous GeSe", "r²SCAN+rVV10": 1.04, "r²SCAN": 1.3, "rev-vdW-DF2": 0.95, "PBE0-D3(BJ)": 1.14}, {"member": "amorphous GeSe₂", "note": "The path's stretches weren't all joined by saddles' own descents, so it may have a further hump.", "r²SCAN+rVV10": 0.27, "r²SCAN": 0.47, "rev-vdW-DF2": 0.3, "PBE0-D3(BJ)": 0.29}], "agreement": {"margin": 0.1, "all methods": {"on_each_member's_sign": {"agree": 2, "disagree": 0}, "on_each_pair's_order": {"agree": 1, "disagree": 0}}, "r²SCAN against r²SCAN+rVV10": {"on_each_member's_sign": {"agree": 2, "disagree": 0}, "on_each_pair's_order": {"agree": 1, "disagree": 0}, "mean_difference": 0.23, "mean_absolute_difference_as_percent_of_the_mean_size": 35.1, "mean_absolute_difference_in_changes_between_members_as_percent_of_their_mean_size": 7.8}, "rev-vdW-DF2 against r²SCAN+rVV10": {"on_each_member's_sign": {"agree": 2, "disagree": 0}, "on_each_pair's_order": {"agree": 1, "disagree": 0}, "mean_difference": -0.03, "mean_absolute_difference_as_percent_of_the_mean_size": 9.2, "mean_absolute_difference_in_changes_between_members_as_percent_of_their_mean_size": 15.6}, "PBE0-D3(BJ) against r²SCAN+rVV10": {"on_each_member's_sign": {"agree": 2, "disagree": 0}, "on_each_pair's_order": {"agree": 1, "disagree": 0}, "mean_difference": 0.06, "mean_absolute_difference_as_percent_of_the_mean_size": 9.2, "mean_absolute_difference_in_changes_between_members_as_percent_of_their_mean_size": 10.4}}}, {"quantity": "the barrier at the bond with the lowest top, in eV", "methods_and_checks": ["Plane-wave PAW DFT in VASP 6.6.1, at Γ, in periodic amorphous cells with no surface, which a learned potential quenched or annealed and DFT relaxed. The learned potential PET-MAD searched the bonds, and r²SCAN+rVV10 repeated a few. The other methods are single points at its structures. A molecule H–Y splits across a bond M–X, to give M–Y and X–H. It reacts, with no second one to help it, and energies have no zero-point term. A top is a path's highest saddle, and its barrier counts from the lowest minimum found before it, inside the film. A lowest value is among the few bonds that DFT repeated, and a typical one is a mean over about three near the potential's median. Energies over the free gas include the strain of making room in a cell of fixed volume, which a surface would spare, and which can outweigh the bonds' own energies in a dense film or for a large molecule. At a metal, Y usually ends among several cations, of which M is only one and needn't be the nearest, so a film's different bonds can give much the same products. In a silicate X may have no second Si, so that the reaction there cuts no bridge between two Si. These reactions missed our thin check against measurements: the lowest energies of reaction were about 1.1 eV (530%) too low, the measured ones lay between our lowest and typical ones, and one of three orders was wrong. In small molecules all four functionals put such tops about 0.2 eV (15%) under CCSD(T)'s, so their agreement doesn't bound the error. A typical value is also unsure by about 0.2 eV (11 to 27%), from the choice of bonds. In films with a metal, a harder search moved values by up to 0.4 eV (about half their size), and a large molecule's typical ones by far more."], "members": [{"member": "amorphous GeSe", "r²SCAN+rVV10": 1.4, "r²SCAN": 1.4, "rev-vdW-DF2": 1.36, "PBE0-D3(BJ)": 1.56}, {"member": "amorphous GeSe₂", "note": "The path's stretches weren't all joined by saddles' own descents, so it may have a further hump.", "r²SCAN+rVV10": 0.8, "r²SCAN": 0.78, "rev-vdW-DF2": 0.82, "PBE0-D3(BJ)": 0.77}], "agreement": {"margin": 0.1, "all methods": {"on_each_member's_sign": {"agree": 2, "disagree": 0}, "on_each_pair's_order": {"agree": 1, "disagree": 0}}, "r²SCAN against r²SCAN+rVV10": {"on_each_member's_sign": {"agree": 2, "disagree": 0}, "on_each_pair's_order": {"agree": 1, "disagree": 0}, "mean_difference": -0.01, "mean_absolute_difference_as_percent_of_the_mean_size": 0.9, "mean_absolute_difference_in_changes_between_members_as_percent_of_their_mean_size": 3.3}, "rev-vdW-DF2 against r²SCAN+rVV10": {"on_each_member's_sign": {"agree": 2, "disagree": 0}, "on_each_pair's_order": {"agree": 1, "disagree": 0}, "mean_difference": -0.01, "mean_absolute_difference_as_percent_of_the_mean_size": 2.7, "mean_absolute_difference_in_changes_between_members_as_percent_of_their_mean_size": 10.0}, "PBE0-D3(BJ) against r²SCAN+rVV10": {"on_each_member's_sign": {"agree": 2, "disagree": 0}, "on_each_pair's_order": {"agree": 1, "disagree": 0}, "mean_difference": 0.065, "mean_absolute_difference_as_percent_of_the_mean_size": 8.6, "mean_absolute_difference_in_changes_between_members_as_percent_of_their_mean_size": 31.7}}}, {"quantity": "the lowest energy of reaction, in eV", "methods_and_checks": ["Plane-wave PAW DFT in VASP 6.6.1, at Γ, in periodic amorphous cells with no surface, which a learned potential quenched or annealed and DFT relaxed. The learned potential PET-MAD searched the bonds, and r²SCAN+rVV10 repeated a few. The other methods are single points at its structures. A molecule H–Y splits across a bond M–X, to give M–Y and X–H. It reacts, with no second one to help it, and energies have no zero-point term. A top is a path's highest saddle, and its barrier counts from the lowest minimum found before it, inside the film. A lowest value is among the few bonds that DFT repeated, and a typical one is a mean over about three near the potential's median. Energies over the free gas include the strain of making room in a cell of fixed volume, which a surface would spare, and which can outweigh the bonds' own energies in a dense film or for a large molecule. At a metal, Y usually ends among several cations, of which M is only one and needn't be the nearest, so a film's different bonds can give much the same products. In a silicate X may have no second Si, so that the reaction there cuts no bridge between two Si. These reactions missed our thin check against measurements: the lowest energies of reaction were about 1.1 eV (530%) too low, the measured ones lay between our lowest and typical ones, and one of three orders was wrong. In small molecules all four functionals put such tops about 0.2 eV (15%) under CCSD(T)'s, so their agreement doesn't bound the error. A typical value is also unsure by about 0.2 eV (11 to 27%), from the choice of bonds. In films with a metal, a harder search moved values by up to 0.4 eV (about half their size), and a large molecule's typical ones by far more."], "members": [{"member": "amorphous GeSe", "r²SCAN+rVV10": 0.42, "r²SCAN": 0.68, "rev-vdW-DF2": 0.43, "PBE0-D3(BJ)": 0.52}, {"member": "amorphous GeSe₂", "r²SCAN+rVV10": 0.0, "r²SCAN": 0.22, "rev-vdW-DF2": 0.11, "PBE0-D3(BJ)": 0.0}], "agreement": {"margin": 0.1, "all methods": {"on_each_member's_sign": {"agree": 1, "disagree": 0, "too_close_to_tell": 1}, "on_each_pair's_order": {"agree": 1, "disagree": 0}}, "r²SCAN against r²SCAN+rVV10": {"on_each_member's_sign": {"agree": 1, "disagree": 0, "too_close_to_tell": 1}, "on_each_pair's_order": {"agree": 1, "disagree": 0}, "mean_difference": 0.24, "mean_absolute_difference_as_percent_of_the_mean_size": 114.3, "mean_absolute_difference_in_changes_between_members_as_percent_of_their_mean_size": 9.5}, "rev-vdW-DF2 against r²SCAN+rVV10": {"on_each_member's_sign": {"agree": 1, "disagree": 0, "too_close_to_tell": 1}, "on_each_pair's_order": {"agree": 1, "disagree": 0}, "mean_difference": 0.06, "mean_absolute_difference_as_percent_of_the_mean_size": 28.6, "mean_absolute_difference_in_changes_between_members_as_percent_of_their_mean_size": 23.8}, "PBE0-D3(BJ) against r²SCAN+rVV10": {"on_each_member's_sign": {"agree": 1, "disagree": 0, "too_close_to_tell": 1}, "on_each_pair's_order": {"agree": 1, "disagree": 0}, "mean_difference": 0.05, "mean_absolute_difference_as_percent_of_the_mean_size": 23.8, "mean_absolute_difference_in_changes_between_members_as_percent_of_their_mean_size": 23.8}}}, {"quantity": "a typical top over the free gas, in eV", "methods_and_checks": ["Plane-wave PAW DFT in VASP 6.6.1, at Γ, in periodic amorphous cells with no surface, which a learned potential quenched or annealed and DFT relaxed. The learned potential PET-MAD searched the bonds, and r²SCAN+rVV10 repeated a few. The other methods are single points at its structures. A molecule H–Y splits across a bond M–X, to give M–Y and X–H. It reacts, with no second one to help it, and energies have no zero-point term. A top is a path's highest saddle, and its barrier counts from the lowest minimum found before it, inside the film. A lowest value is among the few bonds that DFT repeated, and a typical one is a mean over about three near the potential's median. Energies over the free gas include the strain of making room in a cell of fixed volume, which a surface would spare, and which can outweigh the bonds' own energies in a dense film or for a large molecule. At a metal, Y usually ends among several cations, of which M is only one and needn't be the nearest, so a film's different bonds can give much the same products. In a silicate X may have no second Si, so that the reaction there cuts no bridge between two Si. These reactions missed our thin check against measurements: the lowest energies of reaction were about 1.1 eV (530%) too low, the measured ones lay between our lowest and typical ones, and one of three orders was wrong. In small molecules all four functionals put such tops about 0.2 eV (15%) under CCSD(T)'s, so their agreement doesn't bound the error. A typical value is also unsure by about 0.2 eV (11 to 27%), from the choice of bonds. In films with a metal, a harder search moved values by up to 0.4 eV (about half their size), and a large molecule's typical ones by far more."], "members": [{"member": "amorphous GeSe", "note": "It's over 3 bonds. The potential found a path of this reaction's own at only 7 of 24 random bonds. M and X stay bonded at 1 of them. A doubt at one of them: The path's stretches weren't all joined by saddles' own descents, so it may have a further hump. A doubt at one of them: The path's stretches weren't all joined by saddles' own descents, so it may have a further hump. The path's own end is only 0.13 eV under its top, so the way on to the products' lowest form may pass higher.", "r²SCAN+rVV10": 1.68, "r²SCAN": 1.95, "rev-vdW-DF2": 1.6, "PBE0-D3(BJ)": 1.69}, {"member": "amorphous GeSe₂", "note": "It's over 3 bonds. A doubt at one of them: The path's stretches weren't all joined by saddles' own descents, so it may have a further hump. The path's own end is only 0.02 eV under its top, so the way on to the products' lowest form may pass higher. A doubt at one of them: The path's own end is only 0.09 eV under its top, so the way on to the products' lowest form may pass higher.", "r²SCAN+rVV10": 1.2, "r²SCAN": 1.43, "rev-vdW-DF2": 1.15, "PBE0-D3(BJ)": 1.22}], "agreement": {"margin": 0.1, "all methods": {"on_each_member's_sign": {"agree": 2, "disagree": 0}, "on_each_pair's_order": {"agree": 1, "disagree": 0}}, "r²SCAN against r²SCAN+rVV10": {"on_each_member's_sign": {"agree": 2, "disagree": 0}, "on_each_pair's_order": {"agree": 1, "disagree": 0}, "mean_difference": 0.25, "mean_absolute_difference_as_percent_of_the_mean_size": 17.4, "mean_absolute_difference_in_changes_between_members_as_percent_of_their_mean_size": 8.3}, "rev-vdW-DF2 against r²SCAN+rVV10": {"on_each_member's_sign": {"agree": 2, "disagree": 0}, "on_each_pair's_order": {"agree": 1, "disagree": 0}, "mean_difference": -0.065, "mean_absolute_difference_as_percent_of_the_mean_size": 4.5, "mean_absolute_difference_in_changes_between_members_as_percent_of_their_mean_size": 6.2}, "PBE0-D3(BJ) against r²SCAN+rVV10": {"on_each_member's_sign": {"agree": 2, "disagree": 0}, "on_each_pair's_order": {"agree": 1, "disagree": 0}, "mean_difference": 0.015, "mean_absolute_difference_as_percent_of_the_mean_size": 1.0, "mean_absolute_difference_in_changes_between_members_as_percent_of_their_mean_size": 2.1}}}, {"quantity": "a typical barrier, in eV", "methods_and_checks": ["Plane-wave PAW DFT in VASP 6.6.1, at Γ, in periodic amorphous cells with no surface, which a learned potential quenched or annealed and DFT relaxed. The learned potential PET-MAD searched the bonds, and r²SCAN+rVV10 repeated a few. The other methods are single points at its structures. A molecule H–Y splits across a bond M–X, to give M–Y and X–H. It reacts, with no second one to help it, and energies have no zero-point term. A top is a path's highest saddle, and its barrier counts from the lowest minimum found before it, inside the film. A lowest value is among the few bonds that DFT repeated, and a typical one is a mean over about three near the potential's median. Energies over the free gas include the strain of making room in a cell of fixed volume, which a surface would spare, and which can outweigh the bonds' own energies in a dense film or for a large molecule. At a metal, Y usually ends among several cations, of which M is only one and needn't be the nearest, so a film's different bonds can give much the same products. In a silicate X may have no second Si, so that the reaction there cuts no bridge between two Si. These reactions missed our thin check against measurements: the lowest energies of reaction were about 1.1 eV (530%) too low, the measured ones lay between our lowest and typical ones, and one of three orders was wrong. In small molecules all four functionals put such tops about 0.2 eV (15%) under CCSD(T)'s, so their agreement doesn't bound the error. A typical value is also unsure by about 0.2 eV (11 to 27%), from the choice of bonds. In films with a metal, a harder search moved values by up to 0.4 eV (about half their size), and a large molecule's typical ones by far more."], "members": [{"member": "amorphous GeSe", "note": "It's over 3 bonds. The potential found a path of this reaction's own at only 7 of 24 random bonds. M and X stay bonded at 1 of them. A doubt at one of them: The path's stretches weren't all joined by saddles' own descents, so it may have a further hump. A doubt at one of them: The path's stretches weren't all joined by saddles' own descents, so it may have a further hump. The path's own end is only 0.13 eV under its top, so the way on to the products' lowest form may pass higher.", "r²SCAN+rVV10": 1.78, "r²SCAN": 1.78, "rev-vdW-DF2": 1.67, "PBE0-D3(BJ)": 1.93}, {"member": "amorphous GeSe₂", "note": "It's over 3 bonds. A doubt at one of them: The path's stretches weren't all joined by saddles' own descents, so it may have a further hump. The path's own end is only 0.02 eV under its top, so the way on to the products' lowest form may pass higher. A doubt at one of them: The path's own end is only 0.09 eV under its top, so the way on to the products' lowest form may pass higher.", "r²SCAN+rVV10": 1.55, "r²SCAN": 1.57, "rev-vdW-DF2": 1.47, "PBE0-D3(BJ)": 1.58}], "agreement": {"margin": 0.1, "all methods": {"on_each_member's_sign": {"agree": 2, "disagree": 0}, "on_each_pair's_order": {"agree": 1, "disagree": 0}}, "r²SCAN against r²SCAN+rVV10": {"on_each_member's_sign": {"agree": 2, "disagree": 0}, "on_each_pair's_order": {"agree": 1, "disagree": 0}, "mean_difference": 0.01, "mean_absolute_difference_as_percent_of_the_mean_size": 0.6, "mean_absolute_difference_in_changes_between_members_as_percent_of_their_mean_size": 8.7}, "rev-vdW-DF2 against r²SCAN+rVV10": {"on_each_member's_sign": {"agree": 2, "disagree": 0}, "on_each_pair's_order": {"agree": 1, "disagree": 0}, "mean_difference": -0.095, "mean_absolute_difference_as_percent_of_the_mean_size": 5.7, "mean_absolute_difference_in_changes_between_members_as_percent_of_their_mean_size": 13.0}, "PBE0-D3(BJ) against r²SCAN+rVV10": {"on_each_member's_sign": {"agree": 2, "disagree": 0}, "on_each_pair's_order": {"agree": 1, "disagree": 0}, "mean_difference": 0.09, "mean_absolute_difference_as_percent_of_the_mean_size": 5.4, "mean_absolute_difference_in_changes_between_members_as_percent_of_their_mean_size": 52.2}}}, {"quantity": "a typical energy of reaction, in eV", "methods_and_checks": ["Plane-wave PAW DFT in VASP 6.6.1, at Γ, in periodic amorphous cells with no surface, which a learned potential quenched or annealed and DFT relaxed. The learned potential PET-MAD searched the bonds, and r²SCAN+rVV10 repeated a few. The other methods are single points at its structures. A molecule H–Y splits across a bond M–X, to give M–Y and X–H. It reacts, with no second one to help it, and energies have no zero-point term. A top is a path's highest saddle, and its barrier counts from the lowest minimum found before it, inside the film. A lowest value is among the few bonds that DFT repeated, and a typical one is a mean over about three near the potential's median. Energies over the free gas include the strain of making room in a cell of fixed volume, which a surface would spare, and which can outweigh the bonds' own energies in a dense film or for a large molecule. At a metal, Y usually ends among several cations, of which M is only one and needn't be the nearest, so a film's different bonds can give much the same products. In a silicate X may have no second Si, so that the reaction there cuts no bridge between two Si. These reactions missed our thin check against measurements: the lowest energies of reaction were about 1.1 eV (530%) too low, the measured ones lay between our lowest and typical ones, and one of three orders was wrong. In small molecules all four functionals put such tops about 0.2 eV (15%) under CCSD(T)'s, so their agreement doesn't bound the error. A typical value is also unsure by about 0.2 eV (11 to 27%), from the choice of bonds. In films with a metal, a harder search moved values by up to 0.4 eV (about half their size), and a large molecule's typical ones by far more."], "members": [{"member": "amorphous GeSe", "note": "It's over 3 bonds. The potential found a path of this reaction's own at only 7 of 24 random bonds. M and X stay bonded at 1 of them.", "r²SCAN+rVV10": 1.26, "r²SCAN": 1.53, "rev-vdW-DF2": 1.15, "PBE0-D3(BJ)": 1.25}, {"member": "amorphous GeSe₂", "note": "It's over 3 bonds.", "r²SCAN+rVV10": 0.82, "r²SCAN": 1.06, "rev-vdW-DF2": 0.82, "PBE0-D3(BJ)": 0.81}], "agreement": {"margin": 0.1, "all methods": {"on_each_member's_sign": {"agree": 2, "disagree": 0}, "on_each_pair's_order": {"agree": 1, "disagree": 0}}, "r²SCAN against r²SCAN+rVV10": {"on_each_member's_sign": {"agree": 2, "disagree": 0}, "on_each_pair's_order": {"agree": 1, "disagree": 0}, "mean_difference": 0.255, "mean_absolute_difference_as_percent_of_the_mean_size": 24.5, "mean_absolute_difference_in_changes_between_members_as_percent_of_their_mean_size": 6.8}, "rev-vdW-DF2 against r²SCAN+rVV10": {"on_each_member's_sign": {"agree": 2, "disagree": 0}, "on_each_pair's_order": {"agree": 1, "disagree": 0}, "mean_difference": -0.055, "mean_absolute_difference_as_percent_of_the_mean_size": 5.3, "mean_absolute_difference_in_changes_between_members_as_percent_of_their_mean_size": 25.0}, "PBE0-D3(BJ) against r²SCAN+rVV10": {"on_each_member's_sign": {"agree": 2, "disagree": 0}, "on_each_pair's_order": {"agree": 1, "disagree": 0}, "mean_difference": -0.01, "mean_absolute_difference_as_percent_of_the_mean_size": 1.0, "mean_absolute_difference_in_changes_between_members_as_percent_of_their_mean_size": 0.0}}}]}